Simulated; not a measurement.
{"formula": "Pd9AuZn2", "space_group": "P4/mmm", "property": "orbital make-up of the electronic states", "method": {"name": "r²SCAN, with Löwdin's projections of the states", "program": "our DFT code", "known_error": "In our tests on 61 crystals, our DFT code and VASP agreed within 0.05 eV on a centre and 1 point on a share nine times in ten, but another choice of orbitals often changes a share by 10 to 60% of itself, and typically moves a centre by 0.1 eV, or by 0.3 for an early metal's d and 0.7 for a metal's p."}, "notes": ["Our DFT code projects the states on free atoms' orbitals, made orthogonal by Löwdin's method, and our own script averages over energy, so counts and shares are approximate.", "A shell's centre is the mean energy of the middle 80% of its filled states, over all its element's atoms, and its marks are the means around their 10% and 90% points. Its count includes its share of the bonds, so a formally empty shell has one too.", "In our tests against measurement (in arXiv:1505.05245 and arXiv:2007.11150), r²SCAN put the d states of Zn and Cd 1.6 to 3.2 eV too high.", "Energies are from the Fermi level, and states are counted down to −12 eV, or −17 for Zn 3d. A shell may have gaps between its marks, so its centre is a mean and needn't be a level. Weight in a distant band can pull a mark far out, and the centre too.", "Densities of states are of both spins, and are converged to about 5%, except beside narrow peaks and in dips. Those at the Fermi level are averaged over about 0.1 eV, so beside a steep edge they take in its tail.", "The rest of the states lies in shells that aren't named, such as most elements' outer s, or in no orbital, as between the atoms. Most metals' empty p shells aren't projected on, so their neighbours' counts and shares take in part of that weight.", "These states are calculated without spin–orbit coupling, which would split Au 5d."], "structure": {"cell": {"a": 3.925, "c": 11.561}, "sites": [["Pd", "1a", 0, 0, 0], ["Pd", "2e", 0, 0.5, 0.5], ["Pd", "2g", 0, 0, 0.3369], ["Pd", "4i", 0, 0.5, 0.1744], ["Au", "1c", 0.5, 0.5, 0], ["Zn", "2h", 0.5, 0.5, 0.3365]], "relaxed_in": "r²SCAN", "starting_structure": "a calculated one from the Alexandria database"}, "values": {"filled_shells": {"Pd 4d": {"electrons_per_atom": 9.4, "centre_eV": -2.51, "lower_mark_eV": -4.7, "upper_mark_eV": -0.7}, "Au 5d": {"electrons_per_atom": 9.7, "centre_eV": -4.17, "lower_mark_eV": -5.4, "upper_mark_eV": -1.4}, "Zn 3d": {"electrons_per_atom": 10.0, "centre_eV": -6.97, "lower_mark_eV": -7.1, "upper_mark_eV": -6.3}}, "states_at_the_fermi_level_per_eV_per_atom": 0.93, "mean_states_per_eV_per_atom_in_ranges_from_the_fermi_level": {"−1.5 to 0 eV": 1.58, "−0.3 to 0 eV": 1.11, "0 to 0.3 eV": 0.66, "0 to 1.5 eV": 0.35}, "shares_at_the_fermi_level_percent": {"Pd 4d": 87, "Au 5d": 1, "the rest": 12}, "states_at_the_fermi_level_per_eV_per_atom_of_its_element": {"Pd 4d": 1.07, "Au 5d": 0.14, "Zn 3d": 0.008}}, "ground_state": {"method": "r²SCAN", "program": "our DFT code", "energy_above_hull_meV_per_atom": 18, "magnetic_order": "none"}, "notes_on_the_results": {"notes": ["Within 1.5 eV of the Fermi level the density of states, per eV and atom and averaged over about 0.1 eV, is highest (2.33) at −1.40 eV. Within 1.5 eV of the Fermi level it is lowest (0.19) at the upper end of that range."]}, "run_times": {"this_property": ["Our DFT code, r²SCAN single point with density of states (12 atoms, 243 k-points, 1,734-point k-mesh for the density of states): 19 s on 16 vCPUs (AMD EPYC)."]}}